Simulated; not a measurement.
{"formula": "PdGa2Br8", "space_group": "C2/m", "property": "band gap", "method": {"name": "HSE06, without phonons or spin–orbit coupling, but for the values that name the coupling", "program": "dft", "known_error": ""}, "notes": ["Coordinates of k are in the reciprocal axes of the conventional cell."], "values": {"band_gap_eV": 2.64, "gap_type": "indirect", "valence_top_at": "Γ", "conduction_bottom_at": "zone-boundary point k = (0.5, 0.5, 0)", "least_direct_gap_eV": 2.77, "least_direct_gap_at": "zone-boundary point k = (0.5, 0.5, 0)", "band_gap_with_spin_orbit_eV": 2.6}, "structure": {"cell": {"a": 12.584, "b": 7.721, "c": 7.033, "beta": 94.17}, "sites": [["Pd", "2a", 0, 0, 0], ["Ga", "4i", 0.2117, 0, 0.3354], ["Br", "4i", 0.1604, 0, 0.6419], ["Br", "4i", 0.3904, 0, 0.3084], ["Br", "8j", 0.1183, 0.2232, 0.1482]], "relaxed_in": "r²SCAN+rVV10", "starting_structure": "a measured one from the Crystallography Open Database"}, "ground_state": {"method": "r²SCAN+rVV10", "program": "dft", "energy_above_hull_meV_per_atom": 1, "band_gap_eV": 1.62, "magnetic_order": "none"}, "notes_on_the_results": {"notes": ["The gap with spin–orbit coupling is HSE06's, less the 0.04 eV that the coupling takes from the gap in r²SCAN on this structure.", "The remaining notes are on the crystal's structure and ground state.", "Its volume ends 7% smaller than in the measured structure from which it began. The calculation leaves out thermal and zero-point expansion."]}, "run_times": {"this_property": ["HSE06 single point with band energies (11 atoms, 36 k-points, bands at 6 k-points): 18 s on 16 vCPUs (AMD EPYC).", "r²SCAN single point, 2 runs (11 atoms): 9 s (30 k-points) and 19 s (135 k-points) on 4 vCPUs (AMD EPYC).", "r²SCAN single point with band energies, 2 runs (11 atoms, 30 k-points): 9 s (bands at 59 k-points) and 14 s (bands at 76 k-points) on 16 vCPUs (AMD EPYC).", "r²SCAN single point with band energies (11 atoms, 30 k-points, bands at 17 k-points): 13 s on 4 vCPUs (AMD EPYC).", "r²SCAN+SOC single point with band energies (11 atoms, 30 k-points, with a search for the band edges over many further k-points): 15 s on 16 vCPUs (AMD EPYC).", "Together these used 18 vCPU-minutes.", "Of these, the runs added for a study of the band edges with spin–orbit coupling (methods run: r²SCAN, r²SCAN+SOC) used 13 vCPU-minutes.", "A calculation may also rest on runs that weren't added for it."]}}